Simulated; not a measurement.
{"formula": "InTiF5", "space_group": "Immm", "property": "spontaneous polarisation and its reversal", "method": {"name": "the symmetry of the structure as r²SCAN+U (U = 1.4 eV on Ti) relaxed it, within 0.03 Å", "program": "dft", "known_error": "A shallow polar well can be lost in this method, as that of SbSI, a real ferroelectric, was in our tests."}, "notes": ["The remaining notes are on the crystal's structure and ground state.", "In our tests on five chlorides and bromides, the gap in r²SCAN with a U was up to 1.5 eV too narrow. We have tested no fluoride, whose gap may be several eV too narrow."], "values": {"spontaneous_polarisation_μC_per_cm2": 0}, "structure": {"cell": {"a": 3.913, "b": 7.67, "c": 8.95}, "sites": [["In", "2a", 0, 0, 0], ["Ti", "2c", 0.5, 0.5, 0], ["F", "2d", 0.5, 0, 0.5], ["F", "4h", 0, 0.2421, 0.5], ["F", "4i", 0, 0, 0.2949]], "relaxed_in": "r²SCAN+U (U = 1.4 eV on Ti)", "starting_structure": "a calculated one from the Alexandria database"}, "ground_state": {"method": "r²SCAN+U", "program": "dft", "energy_above_hull_meV_per_atom": 85, "magnetic_order": "none"}, "notes_on_the_results": {"notes": ["The polar starting structure relaxes into one that isn't polar, and so has nothing to reverse.", "The remaining notes are on the crystal's structure and ground state.", "The crystal's relaxation began in space group Imm2 with 7 atoms in the primitive cell, and ended within 0.03 Å of the higher symmetry of space group Immm."]}}